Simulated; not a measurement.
{"formula": "Na2Mn2Si2O7", "space_group": "P2_1/c", "property": "band gap", "method": {"name": "HSE06, without phonons or spin–orbit coupling", "program": "dft", "known_error": "In our tests on eight chalcogenides of divalent manganese, HSE06 missed the measured gap by 0.3 eV on average, and was about 1 eV too narrow in the one oxide."}, "notes": ["Excitations within a partly filled d shell can absorb light far below this gap.", "Coordinates of k are in the reciprocal axes of the conventional cell.", "The remaining notes are on the crystal's structure and ground state.", "r²SCAN+U can choose the wrong magnetic order, or give one to a crystal that really has none."], "values": {"band_gap_eV": 3.9, "gap_type": "indirect, but nearly direct", "valence_top_at": "zone-boundary point k = (0.5, 0.5, −1)", "conduction_bottom_at": "Γ", "least_direct_gap_eV": 3.91, "least_direct_gap_at": "Γ", "sizes_of_the_largest_moments_within_atomic_spheres_μB": {"Mn": 4.11}}, "structure": {"cell": {"a": 5.719, "b": 13.318, "c": 10.458, "beta": 123.27}, "sites": [["Na", "4e", 0.0532, 0.1645, 0.381], ["Na", "4e", 0.4128, 0.2472, 0.6933], ["Mn", "4e", 0.2189, 0.0802, 0.8822], ["Mn", "4e", 0.4317, 0.0075, 0.2925], ["Si", "4e", 0.1528, 0.6188, 0.4716], ["Si", "4e", 0.2667, 0.6676, 0.9508], ["O", "4e", 0.0204, 0.0598, 0.192], ["O", "4e", 0.042, 0.1648, 0.9762], ["O", "4e", 0.0592, 0.1556, 0.682], ["O", "4e", 0.3406, 0.709, 0.4593], ["O", "4e", 0.3381, 0.6344, 0.1183], ["O", "4e", 0.3932, 0.5392, 0.5917], ["O", "4e", 0.4863, 0.6162, 0.9183]], "relaxed_in": "r²SCAN+U (U = 1.7 eV on Mn)", "starting_structure": "a measured one from the Crystallography Open Database"}, "ground_state": {"method": "r²SCAN+U", "program": "dft", "energy_above_hull_meV_per_atom": 3, "band_gap_eV": 2.91, "magnetic_order": "antiferromagnetic"}, "run_times": {"this_property": ["HSE06 single point with band energies (52 atoms, 12 k-points, bands at 4 k-points, spin-polarised): 68 s on 32 vCPUs (AMD EPYC)."]}}